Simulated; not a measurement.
{"formula": "MoRh2Al8", "space_group": "Immm", "property": "electric field gradients and quadrupole couplings", "method": {"name": "r²SCAN", "program": "dft", "known_error": "In our tests on 74 crystals, none a known magnet or with a U, 83 quadrupole couplings lay typically 10% from the measured ones, but small ones can be far off, and in four salts with nearly degenerate d orbitals Fe's Mössbauer splittings were mostly 1.6 to 3 times too large."}, "notes": ["The gradients are for atoms at rest. Vzz is the tensor's principal value of largest size. A coupling is the size of eQVzz/h, for the isotope's tabulated quadrupole moment Q (Stone, IAEA, INDC(NDS)-0833, 2021). A site's number counts its element's sites in the structure's order.", "The gradients are those of the magnetic state, whose order, uneven filling of the orbitals or slight distortion can give a site a gradient or an asymmetry that the structure's symmetry forbids. Where it makes a site's atoms differ, the largest is given. An NQR line leaves out the hyperfine field of that order, which would split it.", "The remaining notes are on the crystal's structure and ground state.", "r²SCAN can give a metal moments that are too large, or that the real one lacks, and can choose the wrong order."], "caution": "Some of these results are doubtful; see the notes after them.", "values": {"sites": {"Mo": {"Vzz_1e21_V_per_m2": -2.25, "asymmetry": 0.68, "isotope": "95Mo", "quadrupole_coupling_size_MHz": 1.2, "highest_NQR_line_MHz": 0.333}, "Rh": {"Vzz_1e21_V_per_m2": -6.34, "asymmetry": 0.93}, "Al1": {"Vzz_1e21_V_per_m2": -1.7, "asymmetry": 0.43, "Vzz_axis": "along c", "isotope": "27Al", "quadrupole_coupling_size_MHz": 6.03, "highest_NQR_line_MHz": 1.75}, "Al2": {"Vzz_1e21_V_per_m2": 4.25, "asymmetry": 0.42, "Vzz_axis": "along b", "isotope": "27Al", "quadrupole_coupling_size_MHz": 15.1, "highest_NQR_line_MHz": 4.37}, "Al3": {"Vzz_1e21_V_per_m2": 1.7, "asymmetry": 0.82, "Vzz_axis": "at 32° to its shortest bond (to Rh)", "isotope": "27Al", "quadrupole_coupling_size_MHz": 6.02, "highest_NQR_line_MHz": 1.64}}}, "structure": {"cell": {"a": 4.023, "b": 7.437, "c": 11.055}, "sites": [["Mo", "2a", 0, 0, 0], ["Rh", "4i", 0, 0, 0.2983], ["Al", "4h", 0, 0.1901, 0.5], ["Al", "4j", 0.5, 0, 0.1505], ["Al", "8l", 0, 0.2788, 0.1599]], "relaxed_in": "r²SCAN", "starting_structure": "a calculated one from the Alexandria database"}, "ground_state": {"method": "r²SCAN", "program": "dft", "energy_above_hull_meV_per_atom": 23, "magnetic_order": "ferromagnetic", "kind_of_order_is_decided_in_this_method": false}, "notes_on_the_results": {"notes": ["By Löwdin's projections, Al1's p orbital along the axis of Vzz holds 0.78 electrons, and the two across it 0.71 each on average; Al2's p orbital along the axis of Vzz holds 0.53 electrons, and the two across it 0.75 each on average; Al3's p orbital along the axis of Vzz holds 0.66 electrons, and the two across it 0.77 each on average. These counts move charge from anions to cations, so they compare only between sites with like neighbours, and to about 0.03 electron. In our tests such counts followed large changes of a gradient, but not always those of about 10%.", "At Mo and Rh, a coarser mesh of k-points may change the gradient by up to a quarter, or by 0.04 × 10²¹ V/m² where it is small.", "Where the asymmetry is near 1, Vzz's sign and axis say little.", "The remaining notes are on the crystal's structure and ground state.", "The magnetic order is undecided, since the lowest states are too close to rank with confidence."]}, "run_times": {"this_property": ["r²SCAN single point with electric field gradients, 2 runs (11 atoms, spin-polarised): 16 s (540 k-points) and 32 s (1,152 k-points) on 16 vCPUs (AMD EPYC).", "r²SCAN single point (11 atoms, 576 k-points, spin-polarised): 18 s on 16 vCPUs (AMD EPYC).", "Together these used 18 vCPU-minutes."]}}